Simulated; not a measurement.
{"formula": "Ca5Si2O8(SO4)", "space_group": "Pnma", "property": "phonon spectrum", "method": {"name": "harmonic phonons by finite displacements in r²SCAN", "program": "The DFT code for the forces and phonopy 4.13 for the interpolation, with our own scripts for the force constants and sums", "known_error": "In our tests of r²SCAN on insulators without moments, the highest optical frequency at Γ, without any longitudinal shift, was typically 1.3% from the measured one (91 crystals) and the entropy at 298 K 1.2% (62), with nine in ten within about 6 and 4%, but one soft polar mode was 30% too low."}, "notes": ["The force constants are from frozen waves at 8 distinct wavevectors, on a superlattice that is at least 13 Å across.", "The LO–TO splitting is from Born charges and ε∞ found by perturbation theory with r²SCAN.", "The optical frequencies at Γ are without the shift of the longitudinal modes.", "The sums over the modes are given whether or not the crystal survives to each temperature, and leave out anharmonicity and thermal expansion.", "An instability between the calculated wavevectors could be missed, as could a weak one to a uniform strain.", "The Debye temperature is that of a Debye spectrum with the same mean frequency, and can lie far from the usual one, which rests on the sound waves.", "The dispersion's lines are in the reciprocal axes of the conventional cell, and run from Γ up to the wave that doubles the primitive cell. A point with * is interpolated, which is least sure for the lowest branches, and can make a real mode imaginary. At ζ = 0 the longitudinal modes have their shift for that direction. Only the lowest and the highest modes are listed, and … stands for the rest.", "Wavevectors q are in the reciprocal axes of the conventional cell.", "The remaining notes are on the crystal's structure and ground state.", "The gap in r²SCAN is typically 20 to 30% too narrow, by our tests."], "structure": {"cell": {"a": 6.834, "b": 15.364, "c": 10.167}, "sites": [["Ca", "4c", 0.0482, 0.25, 0.1896], ["Ca", "8d", 0.1366, 0.5867, 0.5678], ["Ca", "8d", 0.144, 0.5963, 0.1589], ["Si", "8d", 0.1534, 0.5747, 0.8668], ["S", "4c", 0.0183, 0.25, 0.587], ["O", "4c", 0.2334, 0.25, 0.6015], ["O", "4c", 0.4556, 0.25, 0.0528], ["O", "8d", 0.0322, 0.1098, 0.0451], ["O", "8d", 0.0625, 0.6704, 0.3516], ["O", "8d", 0.1112, 0.0085, 0.7695], ["O", "8d", 0.1812, 0.0503, 0.4764], ["O", "8d", 0.2144, 0.6543, 0.7691]], "relaxed_in": "r²SCAN", "starting_structure": "a measured one from the Crystallography Open Database"}, "values": {"has_imaginary_modes": false, "highest_frequency_cm-1": 1188, "optical_frequencies_at_gamma_cm-1": [31, 43, 69, 72, 75, 77, 79, 91, 92, 95, 101, 102, 108, 109, 113, 114, 117, 118, 121, 123, 124, 125, 126, 126, 133, 135, 136, 136, 136, 142, 142, 144, 147, 149, 150, 153, 153, 157, 159, 159, 161, 162, 162, 165, 167, 169, 170, 174, 177, 178, 179, 180, 180, 180, 186, 187, 188, 190, 192, 192, 192, 194, 195, 197, 200, 202, 202, 203, 205, 211, 211, 211, 212, 215, 220, 228, 229, 231, 235, 236, 237, 240, 244, 247, 247, 248, 249, 256, 261, 264, 264, 268, 270, 271, 271, 277, 278, 282, 282, 283, 286, 287, 289, 289, 290, 290, 291, 295, 296, 300, 302, 309, 309, 309, 312, 319, 319, 319, 320, 333, 336, 338, 339, 340, 342, 349, 350, 354, 355, 375, 379, 381, 383, 387, 392, 396, 411, 423, 423, 429, 436, 436, 437, 439, 457, 457, 466, 471, 476, 477, 479, 480, 480, 482, 483, 484, 486, 498, 506, 507, 511, 515, 524, 525, 525, 526, 529, 541, 543, 544, 548, 568, 572, 580, 581, 583, 584, 589, 589, 592, 592, 618, 618, 619, 619, 649, 651, 652, 654, 829, 830, 831, 831, 832, 832, 833, 836, 867, 873, 874, 879, 880, 882, 883, 885, 894, 897, 901, 902, 905, 906, 912, 926, 939, 939, 943, 950, 963, 966, 978, 981, 1000, 1000, 1001, 1001, 1112, 1113, 1116, 1118, 1134, 1137, 1145, 1148, 1152, 1152, 1157, 1185], "highest_longitudinal_frequency_at_gamma_cm-1": 1188, "frequencies_at_zone_boundary_cm-1": {"q = (0, 1/2, 0)": [37, 37, 41, 41, 45, 45, 70, 70, 78, 78, 92, 92, 96, 96, 102, 102, 111, 111, 114, 114, 123, 123, 123, 123, 124, 124, 125, 125, 133, 133, 140, 140, 144, 144, 147, 147, 150, 150, 153, 153, 157, 157, 161, 161, 163, 163, 168, 168, 169, 169, 180, 180, 180, 180, 181, 181, 184, 184, 185, 185, 187, 187, 187, 187, 195, 195, 196, 196, 204, 204, 212, 212, 212, 212, 215, 215, 220, 220, 229, 229, 233, 233, 237, 237, 240, 240, 245, 245, 254, 254, 259, 259, 260, 260, 267, 267, 276, 276, 281, 281, 283, 283, 288, 288, 290, 290, 293, 293, 298, 298, 298, 298, 300, 300, 308, 308, 311, 311, 315, 315, 319, 319, 337, 337, 338, 338, 349, 349, 354, 354, 364, 364, 378, 378, 385, 385, 387, 387, 406, 406, 423, 423, 431, 431, 436, 436, 450, 450, 461, 461, 474, 474, 477, 477, 480, 480, 484, 484, 486, 486, 501, 501, 513, 513, 524, 524, 525, 525, 528, 528, 542, 542, 546, 546, 570, 570, 580, 580, 584, 584, 589, 589, 592, 592, 618, 618, 618, 618, 651, 651, 654, 654, 829, 829, 831, 831, 832, 832, 836, 836, 870, 870, 877, 877, 881, 881, 882, 882, 899, 899, 900, 900, 904, 904, 932, 932, 940, 940, 956, 956, 974, 974, 975, 975, 1000, 1000, 1001, 1001, 1113, 1113, 1117, 1117, 1136, 1136, 1146, 1146, 1152, 1152, 1187, 1187], "q = (0, 1/2, 1/2)": [38, 38, 54, 54, 61, 61, 70, 70, 82, 82, 85, 85, 104, 104, 105, 105, 111, 111, 115, 115, 123, 123, 123, 123, 130, 130, 132, 132, 134, 134, 139, 139, 145, 145, 146, 146, 149, 149, 154, 154, 156, 156, 164, 164, 165, 165, 165, 165, 167, 167, 176, 176, 176, 176, 179, 179, 180, 180, 189, 189, 190, 190, 191, 191, 192, 192, 195, 195, 201, 201, 203, 203, 210, 210, 211, 211, 215, 215, 225, 225, 227, 227, 234, 234, 236, 236, 251, 251, 253, 253, 258, 258, 270, 270, 273, 273, 276, 276, 276, 276, 280, 280, 284, 284, 284, 284, 292, 292, 294, 294, 296, 296, 298, 298, 311, 311, 313, 313, 316, 316, 335, 335, 337, 337, 342, 342, 343, 343, 354, 354, 369, 369, 378, 378, 378, 378, 394, 394, 404, 404, 425, 425, 432, 432, 435, 435, 444, 444, 464, 464, 471, 471, 476, 476, 481, 481, 482, 482, 485, 485, 508, 508, 511, 511, 518, 518, 520, 520, 528, 528, 543, 543, 561, 561, 570, 570, 582, 582, 584, 584, 589, 589, 592, 592, 617, 617, 622, 622, 650, 650, 653, 653, 830, 830, 832, 832, 833, 833, 833, 833, 871, 871, 873, 873, 885, 885, 890, 890, 894, 894, 896, 896, 914, 914, 920, 920, 935, 935, 951, 951, 966, 966, 991, 991, 1000, 1000, 1001, 1001, 1114, 1114, 1136, 1136, 1136, 1136, 1143, 1143, 1151, 1151, 1173, 1173], "q = (0, 0, 1/2)": [38, 38, 57, 57, 64, 64, 67, 67, 74, 74, 91, 91, 96, 96, 106, 106, 110, 110, 116, 116, 124, 124, 124, 124, 127, 127, 130, 130, 133, 133, 137, 137, 145, 145, 146, 146, 153, 153, 153, 153, 158, 158, 163, 163, 167, 167, 169, 169, 172, 172, 173, 173, 178, 178, 180, 180, 184, 184, 184, 184, 187, 187, 189, 189, 191, 191, 198, 198, 199, 199, 202, 202, 212, 212, 213, 213, 216, 216, 219, 219, 221, 221, 236, 236, 240, 240, 250, 250, 252, 252, 261, 261, 269, 269, 270, 270, 277, 277, 278, 278, 279, 279, 284, 284, 289, 289, 289, 289, 292, 292, 296, 296, 300, 300, 306, 306, 315, 315, 328, 328, 329, 329, 337, 337, 337, 337, 346, 346, 352, 352, 370, 370, 377, 377, 380, 380, 392, 392, 405, 405, 426, 426, 430, 430, 436, 436, 446, 446, 462, 462, 473, 473, 476, 476, 478, 478, 484, 484, 485, 485, 504, 504, 513, 513, 518, 518, 520, 520, 528, 528, 543, 543, 559, 559, 572, 572, 582, 582, 584, 584, 590, 590, 592, 592, 617, 617, 622, 622, 649, 649, 653, 653, 829, 829, 832, 832, 832, 832, 834, 834, 869, 869, 875, 875, 885, 885, 890, 890, 891, 891, 901, 901, 908, 908, 924, 924, 931, 931, 958, 958, 960, 960, 992, 992, 1000, 1000, 1001, 1001, 1113, 1113, 1136, 1136, 1137, 1137, 1147, 1147, 1151, 1151, 1168, 1168], "q = (1/2, 0, 0)": [52, 52, 62, 62, 77, 77, 77, 77, 89, 89, 100, 100, 103, 103, 108, 108, 111, 111, 118, 118, 123, 123, 123, 123, 126, 126, 139, 139, 140, 140, 145, 145, 146, 146, 152, 152, 155, 155, 158, 158, 159, 159, 159, 159, 165, 165, 168, 168, 169, 169, 170, 170, 172, 172, 181, 181, 181, 181, 192, 192, 194, 194, 197, 197, 197, 197, 200, 200, 207, 207, 210, 210, 219, 219, 228, 228, 232, 232, 236, 236, 238, 238, 244, 244, 245, 245, 248, 248, 253, 253, 262, 262, 263, 263, 264, 264, 270, 270, 277, 277, 279, 279, 281, 281, 289, 289, 293, 293, 295, 295, 296, 296, 301, 301, 309, 309, 312, 312, 314, 314, 324, 324, 325, 325, 329, 329, 331, 331, 337, 337, 342, 342, 382, 382, 383, 383, 391, 391, 401, 401, 429, 429, 430, 430, 439, 439, 450, 450, 453, 453, 464, 464, 476, 476, 479, 479, 491, 491, 497, 497, 506, 506, 508, 508, 522, 522, 526, 526, 528, 528, 536, 536, 564, 564, 565, 565, 578, 578, 579, 579, 591, 591, 593, 593, 618, 618, 620, 620, 649, 649, 650, 650, 832, 832, 834, 834, 834, 834, 838, 838, 879, 879, 884, 884, 887, 887, 894, 894, 895, 895, 910, 910, 916, 916, 922, 922, 927, 927, 947, 947, 958, 958, 974, 974, 1000, 1000, 1001, 1001, 1116, 1116, 1119, 1119, 1144, 1144, 1152, 1152, 1155, 1155, 1161, 1161], "q = (1/2, 1/2, 0)": [53, 53, 53, 53, 80, 80, 80, 80, 98, 98, 98, 98, 108, 108, 108, 108, 112, 112, 112, 112, 119, 119, 119, 119, 134, 134, 134, 134, 145, 145, 145, 145, 148, 148, 148, 148, 153, 153, 153, 153, 163, 163, 163, 163, 164, 164, 164, 164, 170, 170, 170, 170, 178, 178, 178, 178, 186, 186, 186, 186, 193, 193, 193, 193, 201, 201, 201, 201, 208, 208, 208, 208, 227, 227, 227, 227, 230, 230, 230, 230, 242, 242, 242, 242, 249, 249, 249, 249, 256, 256, 256, 256, 264, 264, 264, 264, 274, 274, 274, 274, 282, 282, 282, 282, 289, 289, 289, 289, 298, 298, 298, 298, 303, 303, 303, 303, 313, 313, 313, 313, 324, 324, 324, 324, 330, 330, 330, 330, 338, 338, 338, 338, 385, 385, 385, 385, 394, 394, 394, 394, 429, 429, 429, 429, 443, 443, 443, 443, 460, 460, 460, 460, 478, 478, 478, 478, 493, 493, 493, 493, 507, 507, 507, 507, 524, 524, 524, 524, 532, 532, 532, 532, 564, 564, 564, 564, 578, 578, 578, 578, 592, 592, 592, 592, 619, 619, 619, 619, 649, 649, 649, 649, 833, 833, 833, 833, 836, 836, 836, 836, 881, 881, 881, 881, 890, 890, 890, 890, 905, 905, 905, 905, 915, 915, 915, 915, 938, 938, 938, 938, 967, 967, 967, 967, 1000, 1000, 1000, 1000, 1118, 1118, 1118, 1118, 1148, 1148, 1148, 1148, 1159, 1159, 1159, 1159], "q = (1/2, 1/2, 1/2)": [55, 55, 55, 55, 87, 87, 87, 87, 94, 94, 94, 94, 105, 105, 105, 105, 117, 117, 117, 117, 126, 126, 126, 126, 131, 131, 131, 131, 144, 144, 144, 144, 149, 149, 149, 149, 156, 156, 156, 156, 163, 163, 163, 163, 166, 166, 166, 166, 172, 172, 172, 172, 182, 182, 182, 182, 185, 185, 185, 185, 191, 191, 191, 191, 200, 200, 200, 200, 209, 209, 209, 209, 214, 214, 214, 214, 224, 224, 224, 224, 241, 241, 241, 241, 245, 245, 245, 245, 256, 256, 256, 256, 268, 268, 268, 268, 276, 276, 276, 276, 281, 281, 281, 281, 285, 285, 285, 285, 299, 299, 299, 299, 301, 301, 301, 301, 316, 316, 316, 316, 324, 324, 324, 324, 331, 331, 331, 331, 345, 345, 345, 345, 389, 389, 389, 389, 396, 396, 396, 396, 430, 430, 430, 430, 441, 441, 441, 441, 458, 458, 458, 458, 479, 479, 479, 479, 494, 494, 494, 494, 508, 508, 508, 508, 520, 520, 520, 520, 529, 529, 529, 529, 567, 567, 567, 567, 578, 578, 578, 578, 592, 592, 592, 592, 619, 619, 619, 619, 649, 649, 649, 649, 833, 833, 833, 833, 837, 837, 837, 837, 884, 884, 884, 884, 892, 892, 892, 892, 902, 902, 902, 902, 908, 908, 908, 908, 942, 942, 942, 942, 970, 970, 970, 970, 1001, 1001, 1001, 1001, 1115, 1115, 1115, 1115, 1148, 1148, 1148, 1148, 1159, 1159, 1159, 1159], "q = (1/2, 0, 1/2)": [56, 56, 58, 58, 84, 84, 84, 84, 97, 97, 100, 100, 102, 102, 106, 106, 110, 110, 121, 121, 123, 123, 127, 127, 130, 130, 134, 134, 145, 145, 146, 146, 147, 147, 149, 149, 154, 154, 157, 157, 158, 158, 163, 163, 164, 164, 167, 167, 169, 169, 173, 173, 180, 180, 180, 180, 189, 189, 191, 191, 193, 193, 195, 195, 195, 195, 198, 198, 209, 209, 211, 211, 213, 213, 214, 214, 223, 223, 234, 234, 239, 239, 239, 239, 246, 246, 249, 249, 253, 253, 254, 254, 262, 262, 263, 263, 274, 274, 276, 276, 281, 281, 283, 283, 289, 289, 293, 293, 295, 295, 298, 298, 301, 301, 304, 304, 313, 313, 316, 316, 322, 322, 326, 326, 330, 330, 334, 334, 337, 337, 352, 352, 383, 383, 387, 387, 399, 399, 399, 399, 430, 430, 431, 431, 436, 436, 448, 448, 452, 452, 462, 462, 477, 477, 480, 480, 492, 492, 497, 497, 505, 505, 510, 510, 520, 520, 522, 522, 523, 523, 533, 533, 565, 565, 568, 568, 578, 578, 579, 579, 591, 591, 594, 594, 618, 618, 620, 620, 649, 649, 649, 649, 832, 832, 835, 835, 835, 835, 837, 837, 882, 882, 886, 886, 886, 886, 894, 894, 903, 903, 904, 904, 904, 904, 914, 914, 932, 932, 955, 955, 957, 957, 976, 976, 1000, 1000, 1001, 1001, 1115, 1115, 1116, 1116, 1145, 1145, 1151, 1151, 1157, 1157, 1161, 1161]}, "dispersion_cm-1": {"(ζ, 0, 0)": {"ζ = 0": [0, 0, 0, 31, 43, 69, 72, 77, 79, 84, 91, 92, 95, 101, 102, 108, 109, "…", 1152, 1152, 1157, 1163, 1185], "ζ = 1/4*": [36, 41, 45, 53, 57, 64, 65, 82, 83, 92, 95, 98, 100, 102, 106, "…", 1153, 1154, 1156, 1163, 1172], "ζ = 1/2": [52, 52, 62, 62, 77, 77, 77, 77, 89, 89, 100, 100, 103, 103, 108, 108, 111, 111, 119, 119, 123, 123, 123, 123, 126, 126, 139, 139, 140, 140, "…", 1119, 1119, 1144, 1144, 1152, 1152, 1155, 1155, 1161, 1161]}, "(0, ζ, 0)": {"ζ = 0": [0, 0, 0, 31, 43, 69, 72, 75, 77, 79, 91, 92, 95, 101, 102, 108, 109, "…", 1148, 1152, 1152, 1185, 1188], "ζ = 1/4*": [21, 22, 32, 37, 41, 58, 65, 75, 75, 81, 93, 96, 98, 100, 102, 105, "…", 1148, 1152, 1152, 1186, 1188], "ζ = 1/2": [37, 37, 41, 41, 45, 45, 70, 70, 78, 78, 92, 92, 95, 95, 102, 102, 111, 111, 114, 114, 123, 123, 123, 123, 124, 124, 125, 125, 133, 133, "…", 1117, 1117, 1136, 1136, 1146, 1146, 1152, 1152, 1187, 1187]}, "(0, 0, ζ)": {"ζ = 0": [0, 0, 0, 31, 44, 69, 72, 75, 77, 79, 91, 92, 99, 101, 102, 108, 109, "…", 1148, 1152, 1152, 1157, 1185], "ζ = 1/4*": [27, 33, 34, 42, 55, 71, 71, 71, 72, 88, 88, 90, 92, 96, 97, "…", 1148, 1152, 1152, 1160, 1179], "ζ = 1/2": [38, 38, 57, 57, 64, 64, 67, 67, 74, 74, 91, 91, 96, 96, 106, 106, 110, 110, 116, 116, 124, 124, 124, 124, 127, 127, 130, 130, 133, 133, "…", 1136, 1136, 1137, 1137, 1147, 1147, 1151, 1151, 1168, 1168]}}, "density_of_states": {"bin_width_cm-1": 100, "percent_of_modes": [5, 23, 19, 11, 9, 10, 3, 0, 7, 6, 2, 5]}, "mean_frequency_cm-1": 434, "mean_frequency_by_element_cm-1": {"Ca": 221, "Si": 587, "S": 685, "O": 476}, "debye_temperature_of_the_mean_frequency_K": 833, "widest_gap_cm-1": 175, "branch_groups": [{"branches": 140, "range_cm-1": [0, 411], "kinetic_energy_percent": {"O": 49, "Ca": 42}}, {"branches": 44, "range_cm-1": [423, 595], "kinetic_energy_percent": {"O": 85, "Si": 10}}, {"branches": 4, "range_cm-1": [617, 623], "kinetic_energy_percent": {"O": 79, "S": 20}}, {"branches": 4, "range_cm-1": [649, 654], "kinetic_energy_percent": {"O": 76, "S": 23}}, {"branches": 8, "range_cm-1": [829, 839], "kinetic_energy_percent": {"O": 93}}, {"branches": 24, "range_cm-1": [867, 992], "kinetic_energy_percent": {"O": 57, "Si": 42}}, {"branches": 4, "range_cm-1": [1000, 1001], "kinetic_energy_percent": {"O": 99}}, {"branches": 12, "range_cm-1": [1112, 1188], "kinetic_energy_percent": {"O": 56, "S": 43}}], "zero_point_energy_meV_per_atom": 80.7, "vibrational_free_energy_meV_per_atom": {"50 K": 81, "100 K": 79, "200 K": 71, "298 K": 55, "600 K": -25, "1000 K": -184}, "vibrational_entropy_J_per_K_mol_atoms": {"50 K": 1.1, "100 K": 4.5, "200 K": 11.8, "298 K": 18.1, "600 K": 32.1, "1000 K": 43.9}, "isochoric_heat_capacity_J_per_K_mol_atoms": {"50 K": 2.6, "100 K": 7.5, "200 K": 13.9, "298 K": 17.5, "600 K": 22.2, "1000 K": 23.8}, "isochoric_specific_heat_at_298_K_J_per_g_K": 0.727, "mean_on_site_force_constant_N_per_m": {"Ca": 137, "Si": 738, "S": 1253, "O": 299}, "rms_displacement_along_one_axis_at_298_K_Å": {"Ca": 0.087, "Si": 0.072, "S": 0.103, "O": 0.111}, "rms_displacement_along_one_axis_at_0_K_Å": {"Ca": 0.048, "Si": 0.042, "S": 0.046, "O": 0.062}, "rms_displacement_by_axis_at_298_K_Å": {"Ca": {"a": 0.088, "b": 0.085, "c": 0.09}, "Si": {"a": 0.071, "b": 0.074, "c": 0.069}, "S": {"a": 0.144, "b": 0.072, "c": 0.076}, "O": {"a": 0.13, "b": 0.1, "c": 0.102}}}, "ground_state": {"method": "r²SCAN", "program": "dft", "energy_above_hull_meV_per_atom": 2, "magnetic_order": "none"}, "notes_on_the_results": {"notes": ["The zone's boundary is listed only where a wave doubles the cell. The softest mode there has 73% of its kinetic energy on O and 20% on S. O moves furthest."]}, "run_times": {"this_property": ["r²SCAN single point, 281 runs: from 18 s (80 atoms, 16 k-points) to 3.2 min (160 atoms, 8 k-points) on 16 vCPUs, summing to 5.7 h.", "r²SCAN DFPT permittivity and Born charges with their ground state (80 atoms, 12 k-points, further k-points of its own for the field's response): 5 s on one H100 GPU.", "phonopy, phonon spectrum and thermal properties from given force constants (80 atoms): 22 s on 4 vCPUs (AMD EPYC).", "phonopy, phonon density of states from given force constants (80 atoms): 8 s on 4 vCPUs (AMD EPYC).", "phonopy, phonon dispersion from given force constants (80 atoms): 6 s on 4 vCPUs (AMD EPYC).", "Together these used 91 vCPU-hours and 5 s of an H100."]}}